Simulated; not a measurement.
{"formula": "NaBaCr2F9", "space_group": "P2_1/c", "property": "refractive index and optical absorption", "method": {"name": "r²SCAN+U by independent particles, moved to HSE06's gap, without excitons, local fields, phonons or spin–orbit coupling", "program": "dft", "known_error": "We have no test on magnets, and in our tests on 54 other crystals with direct gaps over 1.2 eV, it missed the refractive index measured below the gap by 3% on average."}, "notes": ["In a magnet one shift for all transitions is crude, and those within an ion's own shell, which colour many such crystals, are missing.", "The onsets share the error of HSE06's gap. In our tests on 44 magnetic insulators of 3d metals, HSE06 missed the measured gap, mostly an edge of absorption, by 0.7 eV on average, and was usually too wide.", "Coordinates of k are in the reciprocal axes of the conventional cell.", "The remaining notes are on the crystal's structure and ground state.", "In our tests on five chlorides and bromides, the gap in r²SCAN with a U was up to 1.5 eV too narrow. We have tested no fluoride, whose gap may be several eV too narrow.", "r²SCAN+U can choose the wrong magnetic order, or give one to a crystal that really has none."], "caution": "The crystal's structure or ground state is in some doubt; see the notes after the results.", "structure": {"cell": {"a": 5.397, "b": 17.342, "c": 8.946, "beta": 125.41}, "sites": [["Na", "4e", 0.0575, 0.0395, 0.307], ["Ba", "4e", 0.1595, 0.7148, 0.9333], ["Cr", "4e", 0.3097, 0.1215, 0.0904], ["Cr", "4e", 0.4939, 0.5795, 0.7285], ["F", "4e", 0.0869, 0.5754, 0.4993], ["F", "4e", 0.1089, 0.0815, 0.558], ["F", "4e", 0.1244, 0.208, 0.9379], ["F", "4e", 0.2835, 0.1649, 0.2733], ["F", "4e", 0.3011, 0.6626, 0.3005], ["F", "4e", 0.3209, 0.0671, 0.9044], ["F", "4e", 0.3294, 0.5806, 0.8634], ["F", "4e", 0.4992, 0.0322, 0.2478], ["F", "4e", 0.4912, 0.1871, 0.7808]], "relaxed_in": "r²SCAN+U (U = 1 eV on Cr)", "starting_structure": "a measured one from the Crystallography Open Database"}, "values": {"refractive_index_at_long_wavelengths": 1.53, "electronic_permittivity": 2.35, "refractive_index_at_589_nm": 1.54, "birefringence_at_long_wavelengths": 0.004, "birefringence_at_589_nm": 0.005, "abbe_number": 69, "onset_of_direct_absorption_at_1_per_μm_eV": 5.67, "onset_above_band_gap_eV": 0.1, "onset_of_direct_absorption_at_10_per_μm_eV": 8.33, "direct_absorption_at_589_nm_per_μm": 0, "efficiency_of_an_ideal_solar_cell_0.5_μm_thick_by_direct_absorption_percent": 0.0}, "ground_state": {"method": "r²SCAN+U", "program": "dft", "energy_above_hull_meV_per_atom": 0, "magnetic_order": "antiferromagnetic", "kind_of_order_is_decided_in_this_method": false}, "notes_on_the_results": {"notes": ["Every transition is moved up by 1.77 eV, which makes the least direct gap 5.61 eV, as in HSE06. The band gap in HSE06 is 5.57 eV, and without phonons nothing is absorbed between the two.", "The transition across r²SCAN+U's least direct gap, at a point near k = (0.25, 0, −0.19), is forbidden or nearly so: its Kane energy 2|p|²/m is under 0.01 eV. No transition at that point up to 3.0 eV higher has a mean Kane energy of 1 eV.", "Some polarisation reaches 1 per μm at 5.63 eV, and at 5.85 eV all of them do, a spread of 0.22 eV. The first polarisation lies nearly perpendicular to the bc plane and the last along b, 90° apart. In between, the strongest absorption falls back to 1.7 per μm, at 5.71 eV.", "Up to 13 eV, the mean ε₂, smoothed by 0.1 eV, has peaks of 0.26 at 6.0 eV, 2.8 at 9.7 eV and 1.7 at 11.6 eV.", "The remaining notes are on the crystal's structure and ground state.", "The magnetic order is undecided, since the lowest states are too close to rank with confidence."]}, "run_times": {"this_property": ["HSE06 single point with band energies (52 atoms, 10 k-points, bands at 8 k-points, spin-polarised): 2.5 min on 32 vCPUs (Intel Xeon).", "r²SCAN+U single point with independent-particle optics (52 atoms, 72 k-points, 429 bands, k·p interpolation between the k-points, spin-polarised): 7.4 min on 16 vCPUs (AMD EPYC).", "r²SCAN+U single point with independent-particle optics (52 atoms, 72 k-points, 1 k-point for the optics, 147 empty bands, spin-polarised): 7.2 min on 16 vCPUs (AMD EPYC).", "Together these used 5.2 vCPU-hours."]}}